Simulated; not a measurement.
{"formula": "NbW2", "space_group": "P-3m1", "property": "Bader charges", "method": {"name": "r²SCAN, with Bader's analysis of the density", "program": "our DFT code", "known_error": "In our tests on over 100 crystals, our DFT code's and VASP's mean charges of an element differed by 0.01 e in the median, and by about 0.3 e at most, in perchlorates, where our DFT code's match a calculation with all the electrons."}, "notes": ["A Bader charge is not an oxidation state: in a salt it's usually smaller, and in an alloy it also counts how the atoms share the space.", "Our own script averages the atoms' charges, and gives any maximum of the density on a bond between two like atoms of a non-metal or metalloid to those atoms.", "Electrons between the atoms, as in an electride, count as an atom's unless the density has a maximum there.", "The values leave out spin–orbit coupling."], "structure": {"cell": {"a": 4.533, "c": 2.774}, "sites": [["Nb", "1a", 0, 0, 0], ["W", "2d", "1/3", "2/3", 0.3366]], "relaxed_in": "r²SCAN", "starting_structure": "a calculated one from the Alexandria database"}, "values": {"mean_charges_e": {"Nb": 0.68, "W": -0.34}, "mean_basin_volumes_Å3": {"Nb": 14.0, "W": 17.7}}, "ground_state": {"method": "r²SCAN", "program": "our DFT code", "energy_above_hull_meV_per_atom": 4, "magnetic_order": "none"}, "run_times": {"this_property": ["Our DFT code, r²SCAN single point with Bader charges (3 atoms, 4,608 k-points): 15 s on 4 vCPUs (AMD EPYC)."]}}